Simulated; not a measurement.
{"formula": "K2SnO2", "space_group": "P2_12_12_1", "property": "Mössbauer parameters", "of": {"nucleus": "119Sn"}, "method": {"name": "r²SCAN", "program": "dft", "known_error": "In our tests its isomer shifts missed 27 measured ones by 0.12 mm/s on average, and its splittings were typically a quarter off, and too large for tin(II)."}, "notes": ["The parameters are for atoms at rest. Velocities are for the γ ray of 23.87 keV. The splitting has the sign of eQVzz, for the excited level's tabulated quadrupole moment Q of −132 mb (Stone, IAEA, INDC(NDS)-0833, 2021).", "The isomer shift is against CaSnO₃ or SnO₂, from the density at the nucleus by a straight line that is fitted to the measured shifts of 27 sites. How well it ranks similar crystals hasn't been tested.", "Spin–orbit coupling is left out, which can move the gradients at and beside Sn. In our tests it moved some heavy elements' by next to nothing, and Bi's in Bi₂Se₃ by over half.", "The remaining notes are on the crystal's structure and ground state.", "The gap in r²SCAN is typically 20 to 30% too narrow, by our tests."], "values": {"sites": {"Sn": {"isomer_shift_mm_per_s": 1.9, "quadrupole_splitting_mm_per_s": 2.05, "Vzz_1e21_V_per_m2": -24.0, "asymmetry": 0.43, "Vzz_axis": "at 41° to its shortest bond (to O)"}}}, "structure": {"cell": {"a": 5.574, "b": 7.226, "c": 10.799}, "sites": [["K", "4a", -0.0007, 0.1367, 0.2372], ["K", "4a", 0.0068, 0.1129, 0.9176], ["Sn", "4a", 0.0092, 0.608, 0.94], ["O", "4a", 0.0132, 0.4091, 0.0694], ["O", "4a", 0.1308, 0.3159, 0.4487]], "relaxed_in": "r²SCAN", "starting_structure": "a calculated one from the Materials Cloud three-dimensional crystals database, as copied in the data set Massive Atomic Diversity"}, "ground_state": {"method": "r²SCAN", "program": "dft", "energy_above_hull_meV_per_atom": 0, "magnetic_order": "none"}, "notes_on_the_results": {"notes": ["By Löwdin's projections, Sn's valence shell holds 1.41 s and 1.87 p electrons, of which the p orbital along the axis of Vzz holds 0.87 electrons, and the two across it 0.50 each on average. These counts move charge from anions to cations, so they compare only between sites with like neighbours, and to about 0.03 electron. In our tests such counts followed large changes of a gradient, but not always those of about 10%. In a few test crystals an s electron was worth about +3.6 mm/s of shift, and a p electron −0.4."]}, "run_times": {"this_property": ["r²SCAN single point with electric field gradients (20 atoms, 96 k-points): 37 s on 4 vCPUs (AMD EPYC).", "r²SCAN single point (20 atoms, 96 k-points): 45 s on 4 vCPUs (AMD EPYC).", "Together these used 5.5 vCPU-minutes."]}}